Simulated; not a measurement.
{"formula": "HfSnSe4", "space_group": "P2/m", "property": "plasma frequency and Fermi velocity", "method": {"name": "r²SCAN+rVV10", "program": "The DFT code and BoltzTraP2 26.3.1", "known_error": "In our tests on 28 metals, its plasma frequencies missed the measured ones by 13% in the median and were mostly too high, most of all in the magnets Fe and FeSn, at 1.7 and 2.6 times the measured."}, "notes": ["BoltzTraP2 interpolated the bands from 952 irreducible k-points. The sums over the Fermi surface are at 300 K, without spin–orbit coupling. The plasma frequency is Drude's, unscreened. All electrons are taken to have one mean free path λ, which isn't calculated. Correlations that make electrons heavier are left out."], "caution": "Some of these results are doubtful; see the notes after them.", "values": {"plasma_frequency_eV": 0.95, "rms_fermi_velocity_1e5_m_per_s": 2.73, "resistivity_times_mean_free_path_1e-16_ohm_m2": 169, "lowest_plasma_frequency_eV": 0.81, "highest_plasma_frequency_eV": 1.05, "resistivity_times_mean_free_path_along_best_axis_1e-16_ohm_m2": 130, "resistivity_times_mean_free_path_along_worst_axis_1e-16_ohm_m2": 223}, "structure": {"cell": {"a": 6.652, "b": 3.78, "c": 6.201, "beta": 91.49}, "sites": [["Hf", "1a", 0, 0, 0], ["Sn", "1e", 0.5, 0.5, 0], ["Se", "2m", 0.3273, 0, 0.7484], ["Se", "2n", 0.1634, 0.5, 0.2532]], "relaxed_in": "r²SCAN+rVV10", "starting_structure": "a calculated one from the Alexandria database"}, "ground_state": {"method": "r²SCAN+rVV10", "program": "dft", "energy_above_hull_meV_per_atom": 56, "magnetic_order": "none"}, "notes_on_the_results": {"notes": ["The plasma frequency is 1.05 eV at 5° from the normal to the bc plane, 0.96 at 5° from c and 0.81 along b, with a root mean square of 0.95. On their own k-mesh, these sums have 0.12 states per eV and atom at the Fermi level.", "The resistivity times λ is 130 × 10⁻¹⁶ Ω m² at 3° from the normal to the ab plane, 178 at 3° from a and 223 along b, with a harmonic mean of 169.", "In this method it has few carriers, whose number rests on a slight overlap of the bands, so these figures are only rough."]}, "run_times": {"this_property": ["r²SCAN+rVV10 single point with band energies, 5 runs (6 atoms, 294 k-points): from 12 s (bands at 320 k-points) to 17 s (bands at 952 k-points) on 16 vCPUs (AMD EPYC), summing to 73 s.", "BoltzTraP2, band interpolation and Boltzmann transport, 3 runs (6 atoms, 4 bands): from 3 s (140 irreducible k-points) to 8 s (952 irreducible k-points) on 4 vCPUs (AMD EPYC), summing to 15 s.", "Together these used 20 vCPU-minutes."]}}